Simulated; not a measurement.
{"formula": "CaIn2As2O7", "space_group": "R32", "property": "relaxed structure and formation energy", "method": {"name": "r²SCAN", "program": "dft", "known_error": "On oxides and halides in our tests, it missed measured formation enthalpies by 0.07 eV per atom and volumes by 1% on average. Its competing phases and elements may have used any of our builds. Put on one zero, their energies agreed within 0.13 meV per atom in nine of ten, but about one magnetic run in fifty ended in another state."}, "notes": ["The hull is built from a list of measured and predicted phases of these elements, in the same method. Most of those were relaxed by a learned potential and then loosely by DFT, which in a few left the potential's cell as it was.", "A label such as O1 counts that element's sites, in the structure's order.", "Our list of phases has no other structure of this formula, so none was compared.", "The gap in r²SCAN is typically 20 to 30% too narrow, by our tests."], "structure": {"cell": {"a": 5.402, "c": 24.955}, "sites": [["Ca", "3a", 0, 0, 0], ["In", "6c", 0, 0, 0.4215], ["As", "6c", 0, 0, 0.2394], ["O", "3b", 0, 0, 0.5], ["O", "18f", -0.0022, 0.2864, 0.2748]], "relaxed_in": "r²SCAN", "before_relaxation": {"source": "a guess, made by putting other elements into a known structure and scaling its cell", "space_group": "R32", "cell": {"a": 5.406, "c": 24.427}, "sites": [["Ca", "3a", 0, 0, 0], ["In", "6c", 0, 0, 0.4241], ["As", "6c", 0, 0, 0.2306], ["O", "3b", 0, 0, 0.5], ["O", "18f", 0.0206, 0.31, 0.2706]]}}, "values": {"formation_energy_eV_per_atom": -1.753, "energy_above_hull_meV_per_atom": 154, "cohesive_energy_eV_per_atom": 4.46, "band_gap_eV": 3.24, "gap_is_direct": false, "least_direct_gap_eV": 3.3, "density_g_per_cm3": 4.2, "volume_Å3_per_atom": 17.52, "magnetic_order": "none", "dimensions_of_bonding": 3, "is_polar": false, "nearest_neighbours_Å": {"As–O": 1.79, "In–O": 1.96, "Ca–O": 2.42}, "neighbours": {"Ca": "6 O at 2.42 Å [distorted CaO₆ trigonal prism]", "In": "4 O (1 at 1.96 and 3 at 2.08 Å) [InO₄ tetrahedron]", "As": "3 O at 1.79 Å [AsO₃ trigonal pyramid]", "O1": "2 In at 1.96 Å (180° apart)", "O2": "1 As at 1.79 Å, 1 In at 2.08 Å (As–O–In 107°) and 1 Ca at 2.42 Å"}, "shortest_distances_of_other_pairs_Å": {"Ca–In": 3.82, "In–In": 3.92}, "lowest_mixture_of_other_formulas": [{"formula": "In2O3", "space_group": "Ia-3", "share_of_atoms": 0.417, "formation_energy_eV_per_atom": -1.851, "structure_is_from": "the Materials Project"}, {"formula": "CaAsO3", "space_group": "P-1", "share_of_atoms": 0.417, "formation_energy_eV_per_atom": -2.305, "structure_is_by_analogy": true}, {"formula": "As2O3", "space_group": "P2_1/c", "share_of_atoms": 0.139, "formation_energy_eV_per_atom": -1.265, "structure_is_from": "the Materials Project"}, {"formula": "As", "share_of_atoms": 0.028}], "energy_above_that_mixture_meV_per_atom": 154}, "notes_on_the_results": {"notes": ["DFT reaches this structure both by itself and after a learned potential has taken the relaxation's first steps. No distortion of lower symmetry was looked for, except any that an order of spins or orbitals brings, so the crystal may be unstable against one.", "Through its 6 O, Ca shares corners with 6 In and 6 As. Through its 4 O, In shares corners with 3 Ca, 1 In (In–O–In 180°) and 3 As. Through its 3 O, As shares corners with 3 Ca and 3 In.", "The formation energy is relative to fcc Ca, tetragonal In, black As (not its usual form) and O₂ molecules.", "No moments survive from a start with parallel spins.", "The band gap is indirect, from the zone-boundary point k = (0.5, 0, 0.5) to Γ. The least direct gap lies at Γ. Here k is in the reciprocal axes of the conventional cell."]}, "run_times": {"relaxation_and_ground_state": ["The learned potential PET-MAD, first guess at the structure, which DFT may not use (12 atoms): 21 s on 4 vCPUs (Intel Xeon).", "r²SCAN single point, 3 runs (12 atoms): from 9 s (49 k-points, spin-polarised) to 16 s (196 k-points) on 4 vCPUs (AMD EPYC), summing to 35 s.", "r²SCAN relaxation, 2 runs (12 atoms, 7 steps): 14 s (32 k-points) and 16 s (49 k-points) on 4 vCPUs (AMD EPYC).", "r²SCAN single point with band energies, 2 runs (12 atoms, 49 k-points): 11 s (bands at 8 k-points) and 13 s (bands at 36 k-points) on 4 vCPUs (AMD EPYC).", "Together these used 7.3 vCPU-minutes."]}}